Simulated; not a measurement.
{"formula": "HfMo2O8", "space_group": "P-31c", "property": "point defect", "of": {"defect": "interstitial Mo"}, "method": {"name": "HSE06 supercell at one k-point, with the atoms held where r²SCAN+rVV10 left them after a search in PBEsol, and corrected for its size", "program": "VASP 6.6.1, with our DFT code for the band gap and the permittivities, and pydefect 0.10.1 for the correction", "known_error": "This sort of defect wasn't checked systematically, but donors' levels deeper than 0.1 eV were 0.3 eV from measured ones on average, and anion vacancies' 0.5 eV."}, "notes": ["Charges from +6 to 0 were calculated, in a supercell of 66 atoms whose images lie 10.1 Å apart. There, at one mean-value k-point, away from Γ, VASP relaxed 20 defect structures with PBEsol, and then, with r²SCAN+rVV10, the best at each charge that the defect held. A relaxation stops, often at its first step in the second functional, once it is predicted to gain under 4 meV more in the first or 8 meV in the second, and that gain is counted. One that runs out of steps may have up to 50 meV left. The size correction (after Kumagai and Oba) uses a static permittivity of 7.2 to 13.3 by axis.", "Each charge's spin was chosen at a k-point that splits degenerate levels, and in PBEsol unless another came close there, so a higher one may be the true one. Only its likeliest places were calculated, so a lower one may have been missed. Only the nearest neighbours are listed, so longer bonds may be left out.", "The remaining notes are on the crystal's structure and ground state.", "A real form can lie above another if it is made at high pressure or temperature. DFT can also misrank two forms, as r²SCAN puts rutile above anatase, and hcp Co above bcc.", "In a wide-gap oxide of Ti, V, Nb, Ta, Mo or W, the gap in r²SCAN+rVV10 is typically 0 to 15% below the measured edge of absorption, by our tests."], "caution": "Some of these results are doubtful; see the notes after them.", "values": {"host_band_gap_eV": 4.67, "stable_charges": [6, 5, 4, 3, 2, 1, 0], "further_charges_may_be_stable": true, "transition_levels": [{"charges": "+6/+5", "above_valence_band_eV": 0.64, "below_conduction_band_eV": 4.03}, {"charges": "+5/+4", "above_valence_band_eV": 1.28, "below_conduction_band_eV": 3.39}, {"charges": "+4/+3", "above_valence_band_eV": 1.93, "below_conduction_band_eV": 2.74}, {"charges": "+3/+2", "above_valence_band_eV": 3.87, "below_conduction_band_eV": 0.8}, {"charges": "+2/+1", "above_valence_band_eV": null, "below_conduction_band_eV": null}, {"charges": "+1/0", "above_valence_band_eV": null, "below_conduction_band_eV": null}]}, "structure": {"cell": {"a": 10.069, "c": 11.401}, "sites": [["Hf", "2b", 0, 0, 0], ["Hf", "4f", "1/3", "2/3", 0.0296], ["Mo", "12i", 0.0166, 0.3429, 0.6529], ["O", "12i", 0.0052, 0.1693, 0.1047], ["O", "12i", 0.0514, 0.3643, 0.8001], ["O", "12i", 0.1634, 0.4966, 0.1307], ["O", "12i", 0.1618, 0.5008, 0.5721]], "relaxed_in": "r²SCAN+rVV10", "starting_structure": "a calculated one from the Materials Project"}, "ground_state": {"method": "r²SCAN+rVV10", "program": "our DFT code", "energy_above_hull_meV_per_atom": 22, "magnetic_order": "none"}, "notes_on_the_results": {"notes": ["VASP then ran HSE06 on seven of the defect's structures and on the perfect cell, with the atoms held. Those are the states that were stable in r²SCAN or might become so, with any other spin that lay lowest in PBEsol but that neither of the two could hold, and the hybrid hasn't tested any other charge. The valence-band top is the perfect cell's highest level, moved by r²SCAN's step from its k-point to the true top, and the gap of 4.7 eV is HSE06's by our DFT code. These values leave out spin–orbit coupling, which narrows the ground state's gap by 0.07 eV.", "A carrier is widely spread in the hybrid. In so small a cell its exchange with itself and the size correction then make its level too deep, so that isn't settled.", "As the Fermi level rises through the gap, the defect's charge goes from +6 to +5, then +4, then +3, then +2, then +1, then 0. (+6/+5) lies 0.64 eV above the valence-band top and 4.03 eV below the conduction-band bottom. (+5/+4) lies 1.28 eV above the valence-band top and 3.39 eV below the conduction-band bottom. (+4/+3) lies 1.93 eV above the valence-band top and 2.74 eV below the conduction-band bottom. (+3/+2) lies 3.87 eV above the valence-band top and 0.80 eV below the conduction-band bottom. (+2/+1) isn't settled, and came out 4.44 eV above the valence-band top and 0.22 eV below the conduction-band bottom. (+1/0) isn't settled, and came out 4.64 eV above the valence-band top and 0.02 eV below the conduction-band bottom. No negative state was found to be stable in the gap.", "Counting from the valence-band top, the study from r²SCAN+rVV10's energies, in the same gap, has (+6/+5) at 0.92 eV; (+5/+4) at 1.48 eV; (+4/+3) at 1.99 eV; (+3/+2) at 3.76 eV; (+2/0) at 4.10 eV. Not all of that study's levels are settled.", "At a charge of +4, with two unpaired electrons and 89% of the atoms' spin on one Mo, it has 6 O at 1.99 to 2.07 Å. At a charge of +3, with three unpaired electrons and 90% of the atoms' spin on one Mo, it has 6 O at 2.09 Å. At a charge of +5, with one unpaired electron and 85% of the atoms' spin on one Mo, it has 6 O at 1.97 Å. At a charge of +2, with two unpaired electrons and 81% of the atoms' spin on one Mo, it has 6 O at 2.10 Å. At a charge of +6, it has 6 O at 1.92 Å.", "At a charge of +6, HSE06 leaves a force of 1.1 eV/Å, net of any in the perfect cell, on an atom, so that state might gain up to some tenths of an eV by relaxing. At a charge of +1 a carrier has a wide orbital, which in so small a cell gains up to 0.13 eV too much by exchange with itself, so it may be bound that much less.", "At a charge of +6, +4, +2 and 0 at least one starting structure didn't settle, or rearranged the whole cell, and is left out. Where Mo has a partly filled d or f shell, its levels are less sure, since its structures and spins come from semilocal functionals, and a hybrid too can misplace such a shell. No run was made at a negative charge, since the search stops where PBEsol shows no level of the defect's own for more electrons, so such a state isn't ruled out. At a charge of +6 the correction for the cell's size is 4.9 eV. It takes the charge as a point, and hasn't been tested here at so high a charge, so what rests on that state is less sure than usual.", "In the study in r²SCAN, the last hole at a charge of +6 is bound hardly more deeply, if at all, than one that traps itself in the perfect crystal, which gains 0.95 eV with its self-interaction avoided. So it may belong or pass to the host, and that charge may not be stable. In such a compound of Mo, HSE06's gap may be too wide as well as too narrow, and the levels' depths err with it.", "The remaining notes are on the crystal's structure and ground state.", "The crystal lies 22 meV per atom above another structure of this formula, one from the Materials Project in space group C2/c."]}, "run_times": {"this_property": ["Our DFT code, r²SCAN single point (66 atoms, 12 k-points): 25 s on 4 vCPUs (AMD EPYC).", "Our DFT code, r²SCAN single point (66 atoms, 4×4×4 k-mesh): 26 s on 16 vCPUs (AMD EPYC).", "Our DFT code, r²SCAN single point with band energies, 3 runs (66 atoms): from 20 s (12 k-points, bands at 10 k-points) to 33 s (12 k-points, bands at 13 k-points) on 16 vCPUs (AMD EPYC), summing to 75 s.", "Our DFT code, HSE06 single point with band energies (66 atoms, 2×2×2 k-mesh, bands at 1 k-point): 5.0 min on 32 vCPUs (AMD EPYC).", "Our DFT code, r²SCAN DFPT Γ-point phonons, permittivity and Born charges with their ground state (66 atoms, 12 k-points, further k-points of its own for the field's response): 7.9 min on 16 vCPUs (AMD EPYC).", "pydefect, finite-size charge corrections, 30 runs: 2 to 3 s each on 4 vCPUs (AMD EPYC), summing to 82 s.", "Its runs, timed or not, include those on the perfect crystal, and the semilocal search for the defect's structures."]}}